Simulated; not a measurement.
{"formula": "Sc4InAl3", "space_group": "Pmma", "property": "surface energy and work function", "of": {"face": "(1 1 0)", "terminations": ["Sc2InAl, with Sc2Al2 at 1.32 Å beneath it as cut", "Sc2Al2, with Sc2InAl at 1.32 Å beneath it as cut"]}, "method": {"name": "r²SCAN on a slab", "program": "dft", "known_error": "In our r²SCAN tests on four faces of Fe and Ni, work functions were 0.25 to 1.0 eV too low, and Fe's mean surface energy matched measurement; other magnets' are untested."}, "notes": ["The slab was started in the crystal's magnetic order, and no other was tried at the face.", "The surface stress is rough: in our test on one face of a metal, it went from 0.8 to 1.9 N/m with the mesh and the thickness.", "The cut breaks 19.8 Sc–Al (2.94 to 3.07 Å), 9.9 Sc–Sc (3.07 to 3.20 Å), 6.6 Sc–In (3.02 to 3.04 Å), 5.0 Al–Al (3.09 to 3.13 Å) and 5.0 In–Al (3.12 to 3.13 Å) bonds per nm², for the two new faces together.", "The slab's two sides differ, so its energy and stress are their means, and any pair of numbers is in the order of the terminations.", "The slab is bare and stoichiometric. A learned potential (PET-OMat) chose its cut and starting positions, from which r²SCAN relaxed it, with its middle held. A reconstruction may have been missed, and no other thickness was tried."], "caution": "The crystal's structure or ground state is in some doubt; see the notes after the results.", "values": {"mean_surface_energy_J_per_m2": 1.39, "work_function_eV": [3.63, 3.57], "mean_tensile_surface_stress_averaged_over_directions_N_per_m": 1.1, "outer_atoms_move_out_from_slab_middle_A": [{"Sc": -0.03, "In": -0.02, "Al": -0.14}, {"Sc": -0.03, "Al": -0.19}]}, "structure": {"cell": {"a": 9.908, "b": 6.269, "c": 5.163}, "sites": [["Sc", "4g", 0, 0.2554, 0], ["Sc", "4k", 0.25, 0.2548, 0.3736], ["In", "2c", 0, 0, 0.5], ["Al", "2d", 0, 0.5, 0.5], ["Al", "2e", 0.25, 0, 0.8678], ["Al", "2f", 0.25, 0.5, 0.8593]], "relaxed_in": "r²SCAN", "starting_structure": "a calculated one from the Alexandria database", "slab": {"atoms": 32, "thickness_A": 10.6, "surface_cell": {"a": 5.16, "b": 11.72, "gamma": 90.0}}}, "ground_state": {"method": "r²SCAN", "program": "dft", "energy_above_hull_meV_per_atom": 28, "magnetic_order": "antiferromagnetic"}, "notes_on_the_results": {"notes": ["The remaining notes are on the crystal's structure and ground state.", "DFT often gives a metal weak moments that the real one lacks, so this one's may not be real."]}, "run_times": {"this_property": ["The learned potential PET-OMat, first guess at the structure, which DFT may not use (16 atoms): 8 s on 4 vCPUs (Intel Xeon).", "The learned potential PET-OMat, screening and relaxations of candidate slabs, 3 runs (at most 96 atoms): from 38 s (1 face) to 5.2 min (13 faces) on 16 vCPUs (AMD EPYC), summing to 6.7 min.", "r²SCAN relaxation in a fixed cell, 3 runs (32 atoms, spin-polarised, cell with vacuum, 5 steps): from 1.8 min to 7.3 min (both of those: 28 k-points) on 16 vCPUs (AMD EPYC), summing to 12 min.", "r²SCAN single point, 6 runs (spin-polarised): from 54 s (16 atoms, 693 k-points) to 16 min (32 atoms, 55 k-points, cell with vacuum) on 16 vCPUs, summing to 25 min.", "Together these used 12 vCPU-hours.", "These runs were for 3 cuts of its faces together."]}}